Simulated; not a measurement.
{"formula": "Ba3NiAu", "space_group": "C2/m", "property": "one free layer's structure and bands, and the energy to peel it off the crystal", "method": {"name": "r²SCAN+rVV10", "program": "dft", "known_error": "Layers with moments or a Hubbard U are all but untested against measurement, and in our tests of r²SCAN+rVV10 on others its exfoliation energies lay within the wide scatter of measurements for three crystals and 35% under the one measurement for a fourth, and of gapless layers only graphene has been compared, whose work function it put 0.3 eV too low."}, "notes": ["The layer was relaxed with about 14 Å of vacuum between its images, keeping its symmetry, and wasn't tested for distortions or unstable vibrations. Its cell is converged to about 0.3% by its stress, with any steps made between relaxations in fixed cells.", "The space group and the ground state are the bulk crystal's, as are the sizes of the errors in the later notes, though their warnings about the method hold for the layer too.", "The values leave out spin–orbit coupling."], "caution": "Some of these results are doubtful; see the notes after them.", "values": {"exfoliation_energy_meV_per_Å2": 37.4, "exfoliation_energy_meV_per_atom": 195, "layer_band_gap_eV": null, "layer_thickness_between_outermost_nuclei_Å": 3.97, "layer_strain_when_freed_percent": {"least": -0.6, "greatest": 0.1}, "layer_spacing_in_the_crystal_Å": 7.55, "shortest_contact_between_layers_Å": 4.25}, "structure": {"free_layer": {"layer_group_in_its_standard_setting": "c2/m11", "cell": {"a": 4.262, "b": 24.296, "gamma": 90.0}, "columns": ["element", "x", "y", "height_Å", "moment_within_its_sphere_μB"], "atoms": [["Ba", 0.0, 0.3265, -1.987, 0.0], ["Ba", 0.5, 0.8265, -1.987, 0.0], ["Ba", 0.0, 0.9899, -1.947, 0.0], ["Ba", 0.5, 0.4899, -1.946, 0.0], ["Ba", 0.0, 0.1572, -1.544, -0.01], ["Ba", 0.5, 0.6572, -1.544, 0.01], ["Ba", 0.0, 0.8428, 1.544, 0.01], ["Ba", 0.5, 0.3428, 1.544, -0.01], ["Ba", 0.0, 0.0101, 1.946, 0.0], ["Ba", 0.5, 0.5101, 1.947, 0.0], ["Ba", 0.0, 0.6735, 1.987, 0.0], ["Ba", 0.5, 0.1735, 1.987, 0.0], ["Ni", 0.0, 0.7497, -0.388, -0.15], ["Ni", 0.5, 0.2497, -0.388, 0.15], ["Ni", 0.0, 0.2504, 0.388, 0.15], ["Ni", 0.5, 0.7503, 0.388, -0.15], ["Au", 0.0, 0.5659, -0.141, 0.0], ["Au", 0.5, 0.0659, -0.141, 0.0], ["Au", 0.0, 0.4341, 0.141, 0.0], ["Au", 0.5, 0.9341, 0.141, 0.0]], "relaxed_in": "r²SCAN+rVV10"}, "bulk_crystal": {"cell": {"a": 18.977, "b": 4.259, "c": 9.954, "beta": 102.11}, "sites": [["Ba", "4i", 0.0594, 0, 0.3579], ["Ba", "4i", 0.2197, 0, 0.7109], ["Ba", "4i", 0.3949, 0, 0.043], ["Ni", "4i", 0.2373, 0, 0.0253], ["Au", "4i", 0.4256, 0, 0.3821]], "relaxed_in": "r²SCAN+rVV10", "starting_structure": "a calculated one from the Alexandria database"}}, "ground_state": {"method": "r²SCAN+rVV10", "program": "dft", "energy_above_hull_meV_per_atom": 45, "magnetic_order": "antiferromagnetic"}, "notes_on_the_results": {"notes": ["Those differ slightly, which adds to the error of any difference between the runs, and can by itself fail a check.", "The layer's electrons settled in another state when its bands were calculated, so no gap is given.", "The free layer keeps the order of spins that it has within the crystal, which may differ from the crystal's as a whole, and no other was tried.", "The cell given is the layer's magnetic one, with 2 times the area of its chemical cell.", "r²SCAN can give a metal moments that the real one lacks, so the layer's may be false.", "The shortest contact between the crystal's layers is Ba–Ba, which may be partly a chemical bond, unlike those in the van der Waals crystals of our tests.", "The remaining notes are on the crystal's structure and ground state.", "DFT often gives a metal weak moments that the real one lacks, so this one's may not be real."]}, "run_times": {"this_property": ["r²SCAN+rVV10 single point, 8 runs (20 atoms, 351 k-points, spin-polarised): 5.3 to 8.1 min each on 16 vCPUs (AMD EPYC), summing to 55 min.", "r²SCAN+rVV10 single point (20 atoms, 39 k-points, spin-polarised, cell with vacuum): 17 min on 32 vCPUs (AMD EPYC).", "r²SCAN+rVV10 single point (20 atoms, 39 k-points, spin-polarised, cell with vacuum): 17 min on 16 vCPUs (Intel Xeon).", "r²SCAN+rVV10 relaxation in a fixed cell, with its SCF unconverged (20 atoms, 39 k-points, spin-polarised, cell with vacuum, 4 steps): 65 min on 16 vCPUs (AMD EPYC).", "r²SCAN+rVV10 relaxation in a fixed cell (20 atoms, 39 k-points, spin-polarised, cell with vacuum, 6 steps): 42 min on 32 vCPUs (AMD EPYC).", "r²SCAN+rVV10 relaxation in a fixed cell, 6 runs (20 atoms, 39 k-points, spin-polarised, cell with vacuum): from 32 min to 46 min (both of those: 4 steps) on 16 vCPUs (AMD EPYC), summing to 3.7 h.", "r²SCAN+rVV10 single point with band energies, 4 runs (20 atoms, 39 k-points, bands at 55 k-points, spin-polarised, cell with vacuum): 13 to 23 min each on 32 vCPUs (AMD EPYC), summing to 71 min.", "Together these used 165 vCPU-hours."]}}